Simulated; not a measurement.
{"formula": "CaPt2Al4", "space_group": "Pnma", "property": "Bader charges", "method": {"name": "r²SCAN, with Bader's analysis of the density", "program": "our DFT code", "known_error": "In our tests on over 100 crystals, our DFT code's and VASP's mean charges of an element differed by 0.01 e in the median, and by about 0.3 e at most, in perchlorates, where our DFT code's match a calculation with all the electrons."}, "notes": ["Sites are numbered by element in the order of the structure's list, and are given only where an element's atoms differ by 0.05 e or more.", "A Bader charge is not an oxidation state: in a salt it's usually smaller, and in an alloy it also counts how the atoms share the space.", "Our own script averages the atoms' charges, and gives any maximum of the density on a bond between two like atoms of a non-metal or metalloid to those atoms.", "Electrons between the atoms, as in an electride, count as an atom's unless the density has a maximum there.", "The values leave out spin–orbit coupling."], "values": {"mean_charges_e": {"Ca": 1.32, "Pt": -3.77, "Al": 1.56}, "charges_of_unlike_sites_e": {"Pt1": -3.94, "Pt2": -3.6, "Al1": 1.84, "Al2": 1.36, "Al3": 1.8, "Al4": 1.23}, "mean_basin_volumes_Å3": {"Ca": 12.7, "Pt": 36.0, "Al": 9.4}}, "structure": {"cell": {"a": 17.064, "b": 4.293, "c": 6.682}, "sites": [["Ca", "4c", 0.1413, 0.25, 0.0233], ["Pt", "4c", 0.2154, 0.25, 0.5391], ["Pt", "4c", 0.4634, 0.25, 0.7487], ["Al", "4c", 0.0686, 0.25, 0.4832], ["Al", "4c", 0.3056, 0.25, 0.2375], ["Al", "4c", 0.3145, 0.25, 0.8349], ["Al", "4c", 0.4663, 0.25, 0.3529]], "relaxed_in": "r²SCAN", "starting_structure": "a calculated one from the Alexandria database"}, "ground_state": {"method": "r²SCAN", "program": "our DFT code", "energy_above_hull_meV_per_atom": 55, "magnetic_order": "none"}, "run_times": {"this_property": ["Our DFT code, r²SCAN single point with Bader charges (28 atoms, 192 k-points): 21 s on 16 vCPUs (AMD EPYC)."]}}